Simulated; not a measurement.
{"material": "PtSeS on PtS₂", "family": "stacked monolayers of transition-metal dichalcogenides", "design": {"first": "PtS2", "second": "PtSeS"}, "what": "The band offsets of one monolayer on another. The barrier for an electron is the second sheet's conduction edge less the first's, and for a hole the first's valence edge less the second's. Where a sheet's two faces are of different elements, the one named last faces the other sheet. A polar sheet's free structure may be given either way up. No sheet's stability was tested. Structures are Cartesian, in Å.", "method": "Each free sheet is relaxed in r²SCAN+rVV10 within its structure type, after a rough relaxation in PBEsol. Its band edges against the vacuum are HSE06's, with r²SCAN's shift by spin–orbit coupling. A slightly strained common cell, relaxed in r²SCAN+rVV10, adds the dipole that joining makes. It stands for a twisted or incommensurate stack, on which the spacing and binding depend. The sheets' mixing of states and screening of each other are left out, as are excitons, and an alloy is one ordered cell. All is in VASP, without spin polarisation.", "check_against_measurements": {"summary": "Five measured barriers for electrons, all between dichalcogenides of Mo, W or Pt, were missed by 0.07 eV on average, and the difference between two that share a sheet by 0.13 eV, against 0.29 for predicting no change. Three are differences of excitons' energies that neglect their binding, so are probably too small (Baranowski 2017, Catanzaro 2023, Zhao 2024), one is converted from a valence offset (Li 2021, with Goryca 2019's gaps), and the only one from tunnelling spectra was missed by 0.26 eV (Zhang 2025). No polar sheet, no sheet of Zr, Hf or Pd, and no gap or binding energy was checked.", "properties": {"barrier for electrons": {"bar": "missed, with only five measured junctions and four independent changes, where it asks for six of each (their error in a change was 0.13 eV, against 0.29 for predicting none)", "least_change_taken_as_resolved": "0.3 eV"}}, "failed": {"barrier for holes": "an error in a change of 1.12 eV, against a bar of 0.35 and 1.07 for predicting no change, mostly through three doubtful measurements among nine"}}, "caution": "Some of these results are doubtful; see the notes after them.", "first": {"name": "PtS2", "formula": "PtS2", "structure_type": "octahedra, like CdI₂", "edges_against_the_facing_vacuum_eV": {"r2SCAN": {"valence": -6.638, "conduction": -4.574}, "HSE06": {"valence": -7.033, "conduction": -4.344}, "HSE06_with_spin_orbit_shift": {"valence": -6.944, "conduction": -4.323}}, "edges_in_this_cell's_zone": ["0.49 Å⁻¹ from Γ", "0.46 Å⁻¹ from Γ"], "gap_eV": 2.621, "least_direct_gap_eV": 2.742, "vacuum_rise_from_far_to_facing_side_eV": -0.0, "before_relaxing": {"symbols": ["S", "Pt", "S"], "cell": [[3.4463, 0.0, 0.0], [-1.72315, 2.984583, 0.0], [0.0, 0.0, 16.719636]], "positions": [[-0.0, 1.989722, 7.0], [0.0, 0.0, 8.359818], [1.72315, 0.994861, 9.719636]]}, "relaxed": {"symbols": ["S", "Pt", "S"], "cell": [[3.526141, 0.0, 0.0], [-1.76307, 3.053728, 0.0], [0.0, 0.0, 16.491463]], "positions": [[-0.0, 2.035818, 7.0], [-0.0, 0.0, 8.245732], [1.76307, 1.017909, 9.491463]]}}, "second": {"name": "PtSeS", "formula": "PtSeS", "structure_type": "octahedra, like CdI₂", "edges_against_the_facing_vacuum_eV": {"r2SCAN": {"valence": -6.623, "conduction": -4.838}, "HSE06": {"valence": -6.923, "conduction": -4.655}, "HSE06_with_spin_orbit_shift": {"valence": -6.786, "conduction": -4.675}}, "edges_in_this_cell's_zone": ["Γ", "0.45 Å⁻¹ from Γ"], "gap_eV": 2.111, "least_direct_gap_eV": 2.29, "vacuum_rise_from_far_to_facing_side_eV": 0.744, "before_relaxing": {"symbols": ["S", "Pt", "Se"], "cell": [[3.4463, 0.0, 0.0], [-1.72315, 2.984583, 0.0], [0.0, 0.0, 16.970596]], "positions": [[-0.0, 1.989722, 7.0], [0.0, 0.0, 8.359818], [1.72315, 0.994861, 9.970596]]}, "relaxed": {"symbols": ["S", "Pt", "Se"], "cell": [[3.606292, 0.0, 0.0], [-1.803146, 3.12314, 0.0], [0.0, 0.0, 16.576884]], "positions": [[-0.0, 2.082093, 7.0], [-0.0, 0.0, 8.224162], [1.803146, 1.041047, 9.576884]]}}, "alignment": "type I, with both carriers lowest in PtSeS", "barriers_from_first_into_second_eV": {"electron": -0.326, "hole": -0.183}, "stack": {"principal_strains": [[0.0114, 0.0114], [-0.0111, -0.0111]], "spacing_A": 3.296, "rigid_binding_meV_per_A2": 14.89, "rise_of_second_sheet_by_the_dipole_eV": 0.026, "before_relaxing": {"symbols": ["S", "Pt", "S", "S", "Pt", "S", "S", "Pt", "S", "S", "Pt", "S", "S", "Pt", "S", "S", "Pt", "S", "S", "Pt", "S", "S", "Pt", "Se", "S", "Pt", "Se", "S", "Pt", "Se", "S", "Pt", "Se", "S", "Pt", "Se", "S", "Pt", "Se", "S", "Pt", "Se"], "cell": [[9.435917, 0.0, 0.0], [4.717958, 8.171745, 0.0], [0.0, 0.0, 22.470347]], "positions": [[9.435916, 5.44783, 7.0], [8.087928, 7.004353, 8.245732], [7.413935, 5.0587, 9.491463], [3.36997, 4.280438, 7.0], [11.457899, 5.83696, 8.245732], [10.783905, 3.891308, 9.491463], [6.73994, 3.113046, 7.0], [5.391952, 4.669568, 8.245732], [4.717959, 2.723916, 9.491463], [10.109911, 1.945654, 7.0], [8.761923, 3.502176, 8.245732], [8.087929, 1.556523, 9.491463], [4.043964, 0.778262, 7.0], [2.695976, 2.334784, 8.245732], [2.021983, 0.389131, 9.491463], [12.131892, 7.782615, 7.0], [6.065947, 1.167392, 8.245732], [10.109911, 7.393484, 9.491463], [6.065946, 6.615223, 7.0], [0.0, 0.0, 8.245732], [4.043964, 6.226092, 9.491463], [9.745917, 5.61783, 12.893463], [11.093905, 7.174353, 14.117625], [9.071922, 7.563483, 15.470347], [9.071923, 2.115654, 12.893463], [10.419911, 3.672176, 14.117625], [8.397928, 4.061307, 15.470347], [6.375947, 4.450438, 12.893463], [7.723934, 6.00696, 14.117625], [5.701952, 6.396091, 15.470347], [5.701953, 0.948262, 12.893463], [7.049941, 2.504784, 14.117625], [5.027958, 2.893915, 15.470347], [3.005976, 3.283046, 12.893463], [4.353964, 4.839568, 14.117625], [11.767899, 5.228699, 15.470347], [7.04994, 7.952614, 12.893463], [3.67997, 1.337392, 14.117625], [1.657988, 1.726523, 15.470347], [13.115887, 6.785222, 12.893463], [0.31, 0.17, 14.117625], [7.723935, 0.55913, 15.470347]]}, "relaxed": {"symbols": ["S", "Pt", "S", "S", "Pt", "S", "S", "Pt", "S", "S", "Pt", "S", "S", "Pt", "S", "S", "Pt", "S", "S", "Pt", "S", "S", "Pt", "Se", "S", "Pt", "Se", "S", "Pt", "Se", "S", "Pt", "Se", "S", "Pt", "Se", "S", "Pt", "Se", "S", "Pt", "Se"], "cell": [[9.435917, 0.0, 0.0], [4.717958, 8.171745, 0.0], [0.0, 0.0, 22.369322]], "positions": [[9.435082, 5.44731, 7.002949], [8.088473, 7.004751, 8.227639], [7.417853, 5.062539, 9.451067], [3.370105, 4.283504, 7.001492], [11.457008, 5.836419, 8.229067], [10.782424, 3.889779, 9.456208], [6.743104, 3.111542, 7.000488], [5.393108, 4.66851, 8.226017], [4.720021, 2.723273, 9.456091], [10.110082, 1.945444, 7.002492], [8.762533, 3.502279, 8.229431], [8.078748, 1.552698, 9.449835], [4.042128, 0.778123, 7.0], [2.696037, 2.336337, 8.226759], [2.019614, 0.397823, 9.441712], [12.130509, 7.781807, 7.00165], [6.065114, 1.167222, 8.226488], [10.11083, 7.395212, 9.454974], [6.065784, 6.615626, 7.001884], [-0.000898, 2.4e-05, 8.226927], [4.049566, 6.217943, 9.441715], [9.745119, 5.615207, 12.740896], [11.092376, 7.175358, 13.989383], [9.069346, 7.563322, 15.367418], [9.079137, 2.120549, 12.748035], [10.420641, 3.673499, 13.989241], [8.398727, 4.060232, 15.369142], [6.372068, 4.447844, 12.745409], [7.724563, 6.004531, 13.989215], [5.702141, 6.395006, 15.367151], [5.704802, 0.94848, 12.740295], [7.049979, 2.504813, 13.987469], [5.028067, 2.893809, 15.36526], [3.00274, 3.284333, 12.741214], [4.353229, 4.838905, 13.988185], [11.767697, 5.23032, 15.369322], [7.053815, 7.943504, 12.754705], [3.681061, 1.337697, 13.98554], [1.660227, 1.727705, 15.367565], [13.111007, 6.79182, 12.755221], [0.310716, 0.170713, 13.991476], [7.722818, 0.55909, 15.36713]]}}, "notes_on_the_results": {"warnings": ["One barrier is too near zero for this method to settle the type of alignment."]}, "run_times": ["r²SCAN+rVV10 relaxation of a free sheet in VASP, on 9×9 k-points, 2 runs (3 atoms): 196 to 334 s each on 16 vCPUs (Intel Xeon).", "r²SCAN and HSE06 bands of a free sheet in VASP, on 18×18 k-points, 2 runs (3 atoms): 274 to 285 s each on 16 vCPUs (AMD EPYC).", "r²SCAN bands of a free sheet with spin–orbit coupling in VASP, on 36×36 k-points, 2 runs (3 atoms): 313 to 374 s each on 16 vCPUs (AMD EPYC, Intel Xeon).", "r²SCAN+rVV10 search for the stack's spacing in VASP, on 3×3 k-points (42 atoms): 1,611 s on 16 vCPUs (AMD EPYC).", "r²SCAN+rVV10 relaxation of the stack in VASP, on 3×3 k-points (42 atoms): 1,236 s on 16 vCPUs (Intel Xeon).", "r²SCAN+rVV10 energy and dipole of the stack in VASP, on 3×3 k-points (42 atoms): 804 s on 16 vCPUs (AMD EPYC).", "r²SCAN+rVV10 energy and dipole of the stack's lower sheet in VASP, on 3×3 k-points (21 atoms): 461 s on 16 vCPUs (AMD EPYC).", "r²SCAN+rVV10 energy and dipole of the stack's upper sheet in VASP, on 3×3 k-points (21 atoms): 278 s on 16 vCPUs (Intel Xeon)."]}